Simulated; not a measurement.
{"formula": "Ba3PaV2O9", "space_group": "Cm", "property": "magnetic ground state among collinear orders", "method": {"name": "r²SCAN+U (U = 1 eV on V)", "program": "dft", "known_error": "On oxides and halides with a U in our tests, it told rightly whether a magnet has a net moment or is an antiferromagnet in 158 of 184, missed measured ordered moments by 0.3 μB on average, and gave an order to 10 of 11 that really have none."}, "notes": ["The moments are spins alone, and a site's is that within a sphere whose radius is about 0.4 of its atom's shortest bond.", "A label such as V1 counts that element's sites, in the structure's order.", "The values with spin–orbit coupling rest on a further run, with no atom moved and the spins started along c. All the others leave it out.", "Few compounds of Pa have been made, so a missing competing phase is likelier than usual.", "In our tests on oxides, the gap in r²SCAN with a U missed measured ones by 0.5 eV on average, and was about as often too wide as too narrow.", "With a U, an order of the d orbitals can distort a crystal far more than it really does."], "caution": "Some of these results are doubtful; see the notes after them.", "structure": {"cell": {"a": 10.07, "b": 5.803, "c": 7.18, "beta": 90.04}, "sites": [["Ba", "2a", 0, 0, 0], ["Ba", "2a", 0.3312, 0, 0.3185], ["Ba", "2a", 0.6643, 0, 0.637], ["Pa", "2a", 0.3327, 0, 0.8185], ["V", "2a", 0.0005, 0, 0.4696], ["V", "2a", 0.6668, 0, 0.171], ["O", "2a", 0.1617, 0, 0.6417], ["O", "2a", 0.5099, 0, 0.9958], ["O", "2a", 0.8193, 0, 0.3063], ["O", "4b", 0.0787, 0.2521, 0.3164], ["O", "4b", 0.2445, 0.2586, 0.9964], ["O", "4b", 0.4179, 0.2617, 0.6391]], "relaxed_in": "r²SCAN+U (U = 1 eV on V)", "starting_structure": "a calculated one from the Alexandria database"}, "values": {"magnetic_order": "ferromagnetic", "kind_of_order_is_decided_in_this_method": true, "net_moment_μB_per_formula_unit": 3.0, "magnetisation_T": 0.17, "site_moments_μB": {"V1": 1.45, "V2": 0.89, "O3": -0.06}, "with_spin_orbit": {"sizes_of_spin_moments_μB": {"V": {"from": 0.89, "to": 1.45}}, "net_spin_moment_μB_per_formula_unit": 3.0}, "without_it_on_the_same_k_points": {"sizes_of_spin_moments_μB": {"V": {"from": 0.89, "to": 1.45}}, "net_spin_moment_μB_per_formula_unit": 3.0}, "list_of_orders_from_another_structure_or_filling": [{"order": "parallel spins", "energy_meV_per_magnetic_atom": 0}, {"order": "spins opposed in none of the V–V pairs at 3.96 Å, none at 3.99 Å, all at 6.05 Å and none at 7.01 Å", "energy_meV_per_magnetic_atom": 2.2}, {"order": "spins opposed in none of the V–V pairs at 3.96 Å, all at 3.99 Å, 2/3 at 6.05 Å and all at 7.01 Å", "energy_meV_per_magnetic_atom": 8.7}, {"order": "spins opposed in none of the V–V pairs at 3.96 Å, all at 3.99 Å, 1/3 at 6.05 Å and all at 7.01 Å", "energy_meV_per_magnetic_atom": 13.0}, {"order": "spins opposed in all of the V–V pairs at 3.96 Å, all at 3.99 Å, none at 6.05 Å and all at 7.01 Å", "energy_meV_per_magnetic_atom": 128}]}, "ground_state": {"method": "r²SCAN+U", "program": "dft", "energy_above_hull_meV_per_atom": 20}, "notes_on_the_results": {"notes": ["By their coarse meshes of k-points, the list's energies can be several meV off.", "The runs in the list of orders had another structure, spin state or filling of the orbitals than the ground state, so their energies don't measure the coupling of its spins.", "The crystal's relaxation began in space group P-3m1 with 15 atoms in the primitive cell, and didn't keep that symmetry.", "The lowest calculated mixture of competing phases rests on the fitted energy of V, with which that metal's compounds are usually off by 0.1 eV for each of its atoms, and seldom by over 0.3. Alloys and other metal-rich compounds of V are left out in r²SCAN+U, and one of them might lower the mixture.", "The pairs that O bridges at over 140° are V–O–V at 3.98 Å (177 to 180°).", "This is the lowest state found from 13 collinear starts. The list's distances and energies, per V, are from rougher runs with fewer k-points, on the structure to which parallel spins first relaxed. With the two compared states relaxed and with the full k-points, the best other state (spins opposed in half of the pairs at 3.96 Å, none at 3.99 Å, 1/3 at 6.05 Å and all at 7.01 Å) lies 9.0 meV per V higher. The list leaves out further states, from +24 up. In the list, the states at 0, +13.0 and +128 are metals.", "Parallel spins gain 34 meV per V by a distortion that changes the crystal's symmetry, to which an opposed order led.", "Another order, which lay 2.2 meV per V above parallel spins in the rougher runs, has no final run on this state's structure. So their lead may be smaller.", "The electrons with a U may settle in several states, and this is the lowest that a search found in this cell. The orbitals with a U have less symmetry than the starting structure, and the atoms were free to follow. A run that starts from free atoms' orbitals, with high parallel spins, ends instead in a metal. That lies 12 meV per atom above the lowest state that a search of the orbitals finds, with both on a starting guess that a learned potential had relaxed and DFT hadn't."]}}